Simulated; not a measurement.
{"pair": "Cd–Au", "atomic_numbers": [48, 79], "series": ["Short-range repulsion between Cd and another atom", "Short-range repulsion between Au and another atom"], "about": "The energy of two neutral atoms as they're pushed together, over that of the separate atoms in the same method. It sets how an ion scatters and slows in plasma etching, sputtering and implantation. Each value is that of the lowest electronic state found with the nuclei at rest. A real collision can be too fast to stay in that state, and can eject electrons, and in a solid the neighbours change the last few eV.", "method": "All-electron calculations in PySCF, spin-unrestricted, with scalar relativity (spin-free X2C), Gaussian nuclei, density fitting and no spin–orbit coupling. The basis is Dyall's uncontracted all-electron triple-zeta one, to which we added even-tempered diffuse functions, and d and f functions in its gaps. It has no counterpoise correction. Of the functionals, r²SCAN is the main one, and only ωB97M-V has a term for dispersion.", "search": "At each distance r²SCAN searched the spins and the numbers of filled σ, π, δ and φ orbitals, in the like double-zeta basis, with real orbitals and the symmetry C2v. It moved one electron at a time, tried the neighbouring distances' configurations and orbitals, and tried opposite spins on the two atoms. The other methods ranked up to twelve of its configurations within 2 eV of its lowest, in that basis. Its own lowest few and each of theirs were then run in the triple-zeta basis, where each method gives its lowest. They all start from r²SCAN's orbitals, so they can miss a state that it puts higher or lacks, as where Hartree–Fock would part the two spins further, or slide into another of the same symmetry. No solution's stability was tested, so one may be a saddle point, and too high. For each free atom, up to eight within 2 eV were run in every method. A d-block atom was also run from every high-spin filling of its s and d orbitals, and of their hybrids. Under about 100 eV, Hartree–Fock then made a like search of its own for the pair, and gives the lower of its two results. MP2 and CCSD(T) weren't run on that search's states.", "correlated_methods": "CCSD(T) is unrestricted MP2 in the triple-zeta basis, plus the difference between CCSD(T) and MP2 in the double-zeta one, without its highest empty orbitals. For the pair it's the lowest over the configurations that are lowest in r²SCAN, ωB97M-V or MP2. A run with an amplitude over 0.6 has broken down, and isn't counted, for the pair or for an atom. CCSD(T) also needs the same Hartree–Fock determinant in both bases. So under 100 eV it isn't given where a jump in the difference between their MP2 correlation energies suggests otherwise, as at about 0.2% of points. MP2 and CCSD(T) correlate the outer 23 of the 127 electrons, and are given only at distances where a gap still lies between those and the rest. In MP2 tests of four heavy pairs that freeze shallow shells, that raised the repulsion by up to 4% at 20 to 110 eV, and by up to 16% at a few eV.", "formulas": "ZBL, Kr–C and Molière aren't calculations of this pair. They're the general screened Coulomb formulas that simulators of sputtering and implantation use, with the last two on Firsov's screening length, as in SDTrimSP's manual (Mutzke et al., report IPP 2019-02).", "numerical_checks": "A sample of 89 pairs was searched again, about twice as widely. Atoms with open d shells are the hardest to search, and there is one such atom in 39 of those pairs, and two in 14. Of the sample's 1845 distances, the second search was over 0.05 eV lower at 5 (at worst by 0.08 eV, for Mg–La at 2.2 Å, or 4% of its energy of 2.11 eV), and the first at 4 (at worst by 0.12 eV, for Br–Zr at 2 Å, or 7.1% of its energy of -1.67 eV). At 24 test geometries of 12 pairs, a much finer grid, exact integrals on the same density, and dropping fewer nearly dependent functions each moved r²SCAN's repulsion by at most 0.004 eV, and at most 0.7%.", "lab_check": "This sort of pair hasn't been checked against measurements, which we have only for pairs of noble gases. Pairs of noble gases missed our check against 26 curves of 14 pairs, which were fitted to the scattering of fast beams between 1954 and 1974, and mostly come from one review (Leonas, Sov. Phys. Usp. 15, 266 (1973)). At the middles of those curves, from 0.4 to 78 eV, r²SCAN's closest approach is off by a mean 5.4% (the mark was 5%, the signed mean is +3.7% and the worst 13%), CCSD(T)'s by 5.4% and the ZBL formula's by 9.7%. In its changes between pairs, of a mean 0.61 Å, r²SCAN is off by 21% (the mark was a third), with the right sign in 219 of the 222 over 0.1 Å.", "free_atoms_in_r²SCAN": {"Cd": {"spin": 0, "highest_filled_level_eV": -5.84}, "Au": {"spin": 1, "highest_filled_level_eV": -6.33}}, "energies_eV": [{"distance_Å": 0.4, "r²SCAN": 8354.0, "LDA": 8332.4, "PBE0": 8348.5, "ωB97M-V": 8353.4, "Hartree–Fock": 8363.3, "ZBL": 9134.4, "Kr–C": 7947.5, "Molière": 9631.1}, {"distance_Å": 0.45, "r²SCAN": 5816.1, "LDA": 5798.8, "PBE0": 5812.4, "ωB97M-V": 5816.2, "Hartree–Fock": 5824.0, "ZBL": 6434.2, "Kr–C": 5526.7, "Molière": 6958.1}, {"distance_Å": 0.5, "r²SCAN": 4180.0, "LDA": 4166.1, "PBE0": 4177.4, "ωB97M-V": 4180.7, "Hartree–Fock": 4187.0, "ZBL": 4636.5, "Kr–C": 3930.8, "Molière": 5102.6}, {"distance_Å": 0.6, "r²SCAN": 2316.8, "LDA": 2306.2, "PBE0": 2315.2, "ωB97M-V": 2317.6, "Hartree–Fock": 2324.1, "ZBL": 2538.0, "Kr–C": 2097.0, "Molière": 2833.1}, {"distance_Å": 0.7, "r²SCAN": 1334.6, "LDA": 1326.1, "PBE0": 1333.3, "ωB97M-V": 1335.3, "Hartree–Fock": 1340.7, "ZBL": 1464.7, "Kr–C": 1179.7, "Molière": 1620.9}, {"distance_Å": 0.8, "r²SCAN": 787.9, "LDA": 781.7, "PBE0": 787.2, "ωB97M-V": 788.7, "Hartree–Fock": 792.5, "ZBL": 879.5, "Kr–C": 689.0, "Molière": 947.2}, {"distance_Å": 0.9, "r²SCAN": 484.0, "LDA": 479.2, "PBE0": 483.6, "ωB97M-V": 484.7, "Hartree–Fock": 487.8, "MP2": 486.7, "CCSD(T)": 487.1, "ZBL": 545.1, "Kr–C": 413.4, "Molière": 562.4}, {"distance_Å": 1.0, "r²SCAN": 308.3, "LDA": 304.7, "PBE0": 308.4, "ωB97M-V": 309.4, "Hartree–Fock": 312.0, "MP2": 310.6, "CCSD(T)": 311.1, "ZBL": 347.0, "Kr–C": 252.9, "Molière": 338.1}, {"distance_Å": 1.1, "r²SCAN": 199.7, "LDA": 196.8, "PBE0": 200.0, "ωB97M-V": 200.9, "Hartree–Fock": 203.5, "MP2": 201.1, "CCSD(T)": 202.0, "ZBL": 226.1, "Kr–C": 157.0, "Molière": 205.3}, {"distance_Å": 1.2, "r²SCAN": 130.4, "LDA": 127.9, "PBE0": 130.9, "ωB97M-V": 131.6, "Hartree–Fock": 134.1, "MP2": 131.6, "CCSD(T)": 132.4, "ZBL": 150.5, "Kr–C": 98.59, "Molière": 125.7}, {"distance_Å": 1.3, "r²SCAN": 85.65, "LDA": 83.51, "PBE0": 86.28, "ωB97M-V": 86.88, "Hartree–Fock": 89.9, "MP2": 86.38, "CCSD(T)": 87.35, "ZBL": 102.2, "Kr–C": 62.44, "Molière": 77.52}, {"distance_Å": 1.4, "r²SCAN": 56.1, "LDA": 54.29, "PBE0": 56.71, "ωB97M-V": 57.32, "Hartree–Fock": 59.92, "MP2": 56.32, "CCSD(T)": 57.3, "ZBL": 70.54, "Kr–C": 39.82, "Molière": 48.08}, {"distance_Å": 1.5, "r²SCAN": 36.0, "LDA": 34.54, "PBE0": 36.6, "ωB97M-V": 37.14, "Hartree–Fock": 39.26, "MP2": 36.07, "CCSD(T)": 36.94, "ZBL": 49.47, "Kr–C": 25.54, "Molière": 29.98}, {"distance_Å": 1.6, "r²SCAN": 22.75, "LDA": 21.56, "PBE0": 23.33, "ωB97M-V": 23.79, "Hartree–Fock": 25.53, "MP2": 22.74, "CCSD(T)": 23.5, "ZBL": 35.19, "Kr–C": 16.47, "Molière": 18.77}, {"distance_Å": 1.8, "r²SCAN": 8.289, "LDA": 7.486, "PBE0": 8.815, "ωB97M-V": 9.157, "Hartree–Fock": 10.44, "MP2": 8.266, "CCSD(T)": 8.848, "ZBL": 18.45, "Kr–C": 6.925, "Molière": 7.446}, {"distance_Å": 2.0, "r²SCAN": 2.157, "LDA": 1.591, "PBE0": 2.625, "ωB97M-V": 2.882, "Hartree–Fock": 3.893, "MP2": 2.196, "CCSD(T)": 2.625, "ZBL": 10.06, "Kr–C": 2.95, "Molière": 2.99}, {"distance_Å": 2.2, "r²SCAN": -0.287, "LDA": -0.698, "PBE0": 0.12, "ωB97M-V": 0.317, "Hartree–Fock": 1.131, "MP2": -0.172, "CCSD(T)": 0.127, "ZBL": 5.639, "Kr–C": 1.269, "Molière": 1.213}, {"distance_Å": 2.4, "r²SCAN": -1.11, "LDA": -1.419, "PBE0": -0.765, "ωB97M-V": -0.606, "Hartree–Fock": 0.05, "MP2": -0.924, "CCSD(T)": -0.734, "ZBL": 3.23, "Kr–C": 0.551, "Molière": 0.496}], "closest_approach": {"about": "The turning point of a head-on collision with that energy in the centre-of-mass frame, by interpolating each method's energies.", "values": [{"energy_eV": 1, "distance_Å": {"r²SCAN": 2.071, "LDA": 2.036, "PBE0": 2.105, "ωB97M-V": 2.124, "Hartree–Fock": 2.214, "MP2": 2.075, "CCSD(T)": 2.105, "ZBL": 2.839, "Kr–C": 2.257, "Molière": 2.243}, "formulas'_errors_in_%_of_r²SCAN's_distance": {"ZBL": 37.1, "Kr–C": 9.0, "Molière": 8.3}, "of_the_methods_but_Hartree–Fock": {"spread_in_%_of_r²SCAN's_distance": 4.3, "against_ZBL": "all stop the atoms closer together"}}, {"energy_eV": 3, "distance_Å": {"r²SCAN": 1.959, "LDA": 1.932, "PBE0": 1.981, "ωB97M-V": 1.994, "Hartree–Fock": 2.049, "MP2": 1.96, "CCSD(T)": 1.981, "ZBL": 2.427, "Kr–C": 1.996, "Molière": 1.999}, "formulas'_errors_in_%_of_r²SCAN's_distance": {"ZBL": 23.9, "Kr–C": 1.9, "Molière": 2.1}, "of_the_methods_but_Hartree–Fock": {"spread_in_%_of_r²SCAN's_distance": 3.2, "against_ZBL": "all stop the atoms closer together"}}, {"energy_eV": 10, "distance_Å": {"r²SCAN": 1.765, "LDA": 1.749, "PBE0": 1.776, "ωB97M-V": 1.783, "Hartree–Fock": 1.809, "MP2": 1.765, "CCSD(T)": 1.776, "ZBL": 2.002, "Kr–C": 1.715, "Molière": 1.736}, "formulas'_errors_in_%_of_r²SCAN's_distance": {"ZBL": 13.4, "Kr–C": -2.9, "Molière": -1.7}, "of_the_methods_but_Hartree–Fock": {"spread_in_%_of_r²SCAN's_distance": 1.9, "against_ZBL": "all stop the atoms closer together"}}, {"energy_eV": 30, "distance_Å": {"r²SCAN": 1.54, "LDA": 1.531, "PBE0": 1.545, "ωB97M-V": 1.548, "Hartree–Fock": 1.563, "MP2": 1.541, "CCSD(T)": 1.547, "ZBL": 1.648, "Kr–C": 1.464, "Molière": 1.5}, "formulas'_errors_in_%_of_r²SCAN's_distance": {"ZBL": 7.0, "Kr–C": -5.0, "Molière": -2.6}, "of_the_methods_but_Hartree–Fock": {"spread_in_%_of_r²SCAN's_distance": 1.2, "against_ZBL": "all stop the atoms closer together"}}, {"energy_eV": 100, "distance_Å": {"r²SCAN": 1.263, "LDA": 1.258, "PBE0": 1.265, "ωB97M-V": 1.266, "Hartree–Fock": 1.273, "MP2": 1.265, "CCSD(T)": 1.268, "ZBL": 1.306, "Kr–C": 1.197, "Molière": 1.247}, "formulas'_errors_in_%_of_r²SCAN's_distance": {"ZBL": 3.4, "Kr–C": -5.2, "Molière": -1.3}, "of_the_methods_but_Hartree–Fock": {"spread_in_%_of_r²SCAN's_distance": 0.8, "against_ZBL": "all stop the atoms closer together"}}, {"energy_eV": 300, "distance_Å": {"r²SCAN": 1.006, "LDA": 1.003, "PBE0": 1.006, "ωB97M-V": 1.007, "Hartree–Fock": 1.009, "MP2": 1.008, "CCSD(T)": 1.008, "ZBL": 1.033, "Kr–C": 0.965, "Molière": 1.024}, "formulas'_errors_in_%_of_r²SCAN's_distance": {"ZBL": 2.7, "Kr–C": -4.1, "Molière": 1.8}, "of_the_methods_but_Hartree–Fock": {"spread_in_%_of_r²SCAN's_distance": 0.5, "against_ZBL": "all stop the atoms closer together"}}, {"energy_eV": 1000, "distance_Å": {"r²SCAN": 0.754, "LDA": 0.753, "PBE0": 0.754, "ωB97M-V": 0.754, "Hartree–Fock": 0.755, "ZBL": 0.774, "Kr–C": 0.73, "Molière": 0.79}, "formulas'_errors_in_%_of_r²SCAN's_distance": {"ZBL": 2.7, "Kr–C": -3.2, "Molière": 4.7}, "of_the_methods_but_Hartree–Fock": {"spread_in_%_of_r²SCAN's_distance": 0.2, "against_ZBL": "all stop the atoms closer together"}}, {"energy_eV": 3000, "distance_Å": {"r²SCAN": 0.555, "LDA": 0.554, "PBE0": 0.555, "ωB97M-V": 0.555, "Hartree–Fock": 0.555, "ZBL": 0.571, "Kr–C": 0.542, "Molière": 0.59}, "formulas'_errors_in_%_of_r²SCAN's_distance": {"ZBL": 2.9, "Kr–C": -2.4, "Molière": 6.3}, "of_the_methods_but_Hartree–Fock": {"spread_in_%_of_r²SCAN's_distance": 0.1, "against_ZBL": "all stop the atoms closer together"}}]}, "momentum_transfer_cross_section": {"about": "The classical scattering integral of 1 − cos θ over the impact area, at that energy in the centre-of-mass frame, by our own quadrature. A calculated curve counts only where it's positive, so the pair's attraction is left out. The nuclear stopping is the energy that the moving atom loses to one at rest, integrated over the impact area, and so is that area times half its loss in a head-on collision. It's for the elements' mean masses, and leaves out electronic stopping.", "values": [{"energy_eV": 100, "area_Å²": {"r²SCAN": 5.72, "LDA": 5.66, "PBE0": 5.73, "ωB97M-V": 5.75, "Hartree–Fock": 5.82, "MP2": 5.73, "CCSD(T)": 5.75, "ZBL": 6.14, "Kr–C": 5.07, "Molière": 5.44}, "formulas'_errors_in_%_of_r²SCAN's_area": {"ZBL": 7.4, "Kr–C": -11.3, "Molière": -4.8}, "nuclear_stopping": {"Cd on Au": {"energy_in_the_laboratory_eV": 157, "eV_Å²": {"r²SCAN": 415.0, "ZBL": 446.0}}, "Au on Cd": {"energy_in_the_laboratory_eV": 275, "eV_Å²": {"r²SCAN": 728.0, "ZBL": 782.0}}}}, {"energy_eV": 300, "area_Å²": {"r²SCAN": 3.74, "LDA": 3.71, "PBE0": 3.74, "ωB97M-V": 3.74, "Hartree–Fock": 3.76, "MP2": 3.75, "CCSD(T)": 3.75, "ZBL": 3.91, "Kr–C": 3.38, "Molière": 3.75}, "formulas'_errors_in_%_of_r²SCAN's_area": {"ZBL": 4.7, "Kr–C": -9.5, "Molière": 0.4}, "nuclear_stopping": {"Cd on Au": {"energy_in_the_laboratory_eV": 471, "eV_Å²": {"r²SCAN": 814.0, "ZBL": 853.0}}, "Au on Cd": {"energy_in_the_laboratory_eV": 826, "eV_Å²": {"r²SCAN": 1430.0, "ZBL": 1490.0}}}}, {"energy_eV": 1000, "area_Å²": {"r²SCAN": 2.14, "LDA": 2.14, "PBE0": 2.14, "ωB97M-V": 2.14, "Hartree–Fock": 2.15, "ZBL": 2.26, "Kr–C": 2.0, "Molière": 2.31}, "formulas'_errors_in_%_of_r²SCAN's_area": {"ZBL": 5.2, "Kr–C": -6.7, "Molière": 7.8}, "nuclear_stopping": {"Cd on Au": {"energy_in_the_laboratory_eV": 1571, "eV_Å²": {"r²SCAN": 1560.0, "ZBL": 1640.0}}, "Au on Cd": {"energy_in_the_laboratory_eV": 2752, "eV_Å²": {"r²SCAN": 2730.0, "ZBL": 2870.0}}}}, {"energy_eV": 3000, "area_Å²": {"r²SCAN": 1.21, "LDA": 1.21, "PBE0": 1.21, "ωB97M-V": 1.21, "Hartree–Fock": 1.21, "ZBL": 1.27, "Kr–C": 1.14, "Molière": 1.35}, "formulas'_errors_in_%_of_r²SCAN's_area": {"ZBL": 5.2, "Kr–C": -5.6, "Molière": 11.8}, "nuclear_stopping": {"Cd on Au": {"energy_in_the_laboratory_eV": 4712, "eV_Å²": {"r²SCAN": 2640.0, "ZBL": 2770.0}}, "Au on Cd": {"energy_in_the_laboratory_eV": 8256, "eV_Å²": {"r²SCAN": 4620.0, "ZBL": 4860.0}}}}]}, "electronic_states": {"about": "In r²SCAN. The screening is the energy as a share of the bare nuclei's repulsion. The spin is the excess of electrons with one spin over those with the other, or 2S. Where S² is well over S(S + 1), the determinant mixes several spin states, and its spin needn't be the true ground state's. Other methods' spins are given where their lowest configuration's differs. A dipole is positive if the second atom's end is. The next configuration's energy is over the lowest's, and is given only where one that was run lies within 1 eV. It has to differ in its numbers of σ, π, δ or φ electrons, or of doubly filled orbitals.", "values": [{"distance_Å": 0.4, "screening": 0.0612, "electrons": "43 σ, 52 π, 24 δ, 8 φ", "spin": 1, "S²": 0.76, "highest_filled_level_eV": -5.26, "dipole_D": 1.22, "next_configuration_eV": 0.43, "starts_tried": 9}, {"distance_Å": 0.45, "screening": 0.0479, "electrons": "44 σ, 52 π, 24 δ, 7 φ", "spin": 1, "S²": 0.86, "highest_filled_level_eV": -5.76, "dipole_D": -0.71, "next_configuration_eV": 0.97, "starts_tried": 19}, {"distance_Å": 0.5, "screening": 0.0383, "electrons": "45 σ, 52 π, 24 δ, 6 φ", "spin": 1, "S²": 1.76, "highest_filled_level_eV": -6.57, "dipole_D": -1.31, "spin_in_other_methods": {"LDA": 3, "PBE0": 3, "ωB97M-V": 3, "Hartree–Fock": 3}, "next_configuration_eV": 0.82, "starts_tried": 20}, {"distance_Å": 0.6, "screening": 0.0255, "electrons": "46 σ, 52 π, 24 δ, 5 φ", "spin": 1, "S²": 0.75, "highest_filled_level_eV": -2.6, "dipole_D": 1.35, "starts_tried": 13}, {"distance_Å": 0.7, "screening": 0.0171, "electrons": "46 σ, 53 π, 24 δ, 4 φ", "spin": 1, "S²": 0.76, "highest_filled_level_eV": -2.58, "dipole_D": -0.11, "starts_tried": 10}, {"distance_Å": 0.8, "screening": 0.0115, "electrons": "46 σ, 53 π, 24 δ, 4 φ", "spin": 1, "S²": 0.76, "highest_filled_level_eV": -3.55, "dipole_D": 0.02, "starts_tried": 8}, {"distance_Å": 0.9, "screening": 0.00798, "electrons": "46 σ, 53 π, 24 δ, 4 φ", "spin": 1, "S²": 0.75, "highest_filled_level_eV": -5.44, "dipole_D": 0.89, "starts_tried": 12}, {"distance_Å": 1.0, "screening": 0.00565, "electrons": "45 σ, 54 π, 24 δ, 4 φ", "spin": 3, "S²": 3.76, "highest_filled_level_eV": -6.35, "dipole_D": 0.79, "spin_in_other_methods": {"LDA": 1, "ωB97M-V": 1}, "next_configuration_eV": 0.29, "starts_tried": 15}, {"distance_Å": 1.1, "screening": 0.00402, "electrons": "45 σ, 54 π, 24 δ, 4 φ", "spin": 3, "S²": 3.76, "highest_filled_level_eV": -5.84, "dipole_D": 0.21, "spin_in_other_methods": {"LDA": 1}, "next_configuration_eV": 0.2, "starts_tried": 16}, {"distance_Å": 1.2, "screening": 0.00287, "electrons": "46 σ, 53 π, 24 δ, 4 φ", "spin": 1, "S²": 0.76, "highest_filled_level_eV": -4.95, "dipole_D": 1.13, "spin_in_other_methods": {"Hartree–Fock": 3}, "next_configuration_eV": 0.31, "starts_tried": 14}, {"distance_Å": 1.3, "screening": 0.00204, "electrons": "46 σ, 53 π, 24 δ, 4 φ", "spin": 1, "S²": 0.76, "highest_filled_level_eV": -4.14, "dipole_D": 0.75, "starts_tried": 14}, {"distance_Å": 1.4, "screening": 0.00144, "electrons": "47 σ, 52 π, 24 δ, 4 φ", "spin": 1, "S²": 0.76, "highest_filled_level_eV": -3.61, "dipole_D": -0.14, "next_configuration_eV": 0.24, "starts_tried": 14}, {"distance_Å": 1.5, "screening": 0.000989, "electrons": "47 σ, 52 π, 24 δ, 4 φ", "spin": 1, "S²": 0.76, "highest_filled_level_eV": -3.95, "dipole_D": -0.26, "next_configuration_eV": 0.96, "starts_tried": 8}, {"distance_Å": 1.6, "screening": 0.000667, "electrons": "47 σ, 52 π, 24 δ, 4 φ", "spin": 1, "S²": 0.76, "highest_filled_level_eV": -4.16, "dipole_D": -0.39, "starts_tried": 6}, {"distance_Å": 1.8, "screening": 0.000273, "electrons": "47 σ, 52 π, 24 δ, 4 φ", "spin": 1, "S²": 0.76, "highest_filled_level_eV": -4.44, "dipole_D": -0.6, "starts_tried": 6}, {"distance_Å": 2.0, "screening": 7.9e-05, "electrons": "47 σ, 52 π, 24 δ, 4 φ", "spin": 1, "S²": 0.76, "highest_filled_level_eV": -4.65, "dipole_D": -0.83, "starts_tried": 6}, {"distance_Å": 2.2, "screening": -1.16e-05, "electrons": "47 σ, 52 π, 24 δ, 4 φ", "spin": 1, "S²": 0.76, "highest_filled_level_eV": -4.83, "dipole_D": -1.12, "starts_tried": 9}, {"distance_Å": 2.4, "screening": -4.88e-05, "electrons": "47 σ, 52 π, 24 δ, 4 φ", "spin": 1, "S²": 0.76, "highest_filled_level_eV": -4.97, "dipole_D": -1.45, "starts_tried": 9}]}, "convergence_with_the_basis": [{"distance_Å": 0.6, "r²SCAN_eV": {"double_zeta": 2345.6, "triple_zeta": 2316.8, "quadruple_zeta": 2306.6}, "triple_over_quadruple_in_%": 0.4}, {"distance_Å": 1.0, "r²SCAN_eV": {"double_zeta": 314.6, "triple_zeta": 308.3, "quadruple_zeta": 306.1}, "triple_over_quadruple_in_%": 0.7}, {"distance_Å": 1.5, "r²SCAN_eV": {"double_zeta": 36.68, "triple_zeta": 36.0, "quadruple_zeta": 35.88}, "triple_over_quadruple_in_%": 0.3}, {"distance_Å": 2.0, "r²SCAN_eV": {"double_zeta": 2.292, "triple_zeta": 2.157, "quadruple_zeta": 2.147}, "triple_over_quadruple_in_%": 0.4}], "against_VASP": {"about": "How close VASP's PAW files can come. These are other runs than those above: r²SCAN without spin and with Fermi smearing of 0.3 eV, for the pair and its atoms, so that both codes treat spin and occupations alike. The values are free energies. VASP had its PBE-made files, a cubic box of 11 Å and the stated cutoff. Its error is against PySCF with all electrons, and includes those of its frozen cores, its overlapping spheres, its cutoff and its box, and that of PySCF's basis. The box's reached 3.5% in tests with Cs, at 3 eV. VASP's error is given as a percentage only where the all-electron repulsion is over 3 eV. A null is a run that didn't converge or finish, as VASP's may not where its spheres overlap far.", "values": [{"distance_Å": 1.1, "all_electrons_eV": 199.6, "VASP_eV": {"Cd and Au at 400 eV": 115.3, "Cd_sv_GW and Au_sv_GW at 900 eV": 212.5}, "error_in_%": {"Cd and Au at 400 eV": -42.3, "Cd_sv_GW and Au_sv_GW at 900 eV": 6.4}}, {"distance_Å": 1.2, "all_electrons_eV": 130.2, "VASP_eV": {"Cd and Au at 400 eV": 80.12, "Cd_sv_GW and Au_sv_GW at 900 eV": 138.8}, "error_in_%": {"Cd and Au at 400 eV": -38.5, "Cd_sv_GW and Au_sv_GW at 900 eV": 6.6}}, {"distance_Å": 1.3, "all_electrons_eV": 85.45, "VASP_eV": {"Cd and Au at 400 eV": 57.16, "Cd_sv_GW and Au_sv_GW at 900 eV": 90.67}, "error_in_%": {"Cd and Au at 400 eV": -33.1, "Cd_sv_GW and Au_sv_GW at 900 eV": 6.1}}, {"distance_Å": 1.4, "all_electrons_eV": 55.91, "VASP_eV": {"Cd and Au at 400 eV": 41.17, "Cd_sv_GW and Au_sv_GW at 900 eV": 58.71}, "error_in_%": {"Cd and Au at 400 eV": -26.4, "Cd_sv_GW and Au_sv_GW at 900 eV": 5.0}}, {"distance_Å": 1.5, "all_electrons_eV": 36.06, "VASP_eV": {"Cd and Au at 400 eV": 29.28, "Cd_sv_GW and Au_sv_GW at 900 eV": 37.43}, "error_in_%": {"Cd and Au at 400 eV": -18.8, "Cd_sv_GW and Au_sv_GW at 900 eV": 3.8}}, {"distance_Å": 1.6, "all_electrons_eV": 22.85, "VASP_eV": {"Cd and Au at 400 eV": 20.22, "Cd_sv_GW and Au_sv_GW at 900 eV": 23.45}, "error_in_%": {"Cd and Au at 400 eV": -11.5, "Cd_sv_GW and Au_sv_GW at 900 eV": 2.6}}, {"distance_Å": 1.8, "all_electrons_eV": 8.38, "VASP_eV": {"Cd and Au at 400 eV": 8.382, "Cd_sv_GW and Au_sv_GW at 900 eV": 8.488}, "error_in_%": {"Cd and Au at 400 eV": 0.0, "Cd_sv_GW and Au_sv_GW at 900 eV": 1.3}}, {"distance_Å": 2.0, "all_electrons_eV": 2.226, "VASP_eV": {"Cd and Au at 400 eV": 2.427, "Cd_sv_GW and Au_sv_GW at 900 eV": 2.249}}, {"distance_Å": 2.2, "all_electrons_eV": -0.242, "VASP_eV": {"Cd and Au at 400 eV": -0.14, "Cd_sv_GW and Au_sv_GW at 900 eV": -0.227}}, {"distance_Å": 2.4, "all_electrons_eV": -1.091, "VASP_eV": {"Cd and Au at 400 eV": -1.043, "Cd_sv_GW and Au_sv_GW at 900 eV": -1.074}}]}, "run_times": ["a free atom's levels in PySCF, in r²SCAN and then Hartree–Fock, to choose its frozen core, 2 runs (1 atoms): 3 to 28 s each on 16 vCPUs (AMD EPYC).", "all-electron runs of a free atom in PySCF: a search of its configurations in r²SCAN, and then LDA, PBE0, ωB97M-V, Hartree–Fock, MP2 and CCSD(T), 2 runs (1 atoms): 19 to 216 s each on 16 vCPUs (AMD EPYC, Intel Xeon).", "all-electron runs of the pair at each distance in PySCF: a search of its configurations in r²SCAN, and then LDA, PBE0, ωB97M-V, Hartree–Fock, MP2 and CCSD(T) (2 atoms): 5,911 s on 32 vCPUs (Intel Xeon).", "a search of the pair's configurations, in all-electron Hartree–Fock in PySCF (2 atoms): 1,955 s on 32 vCPUs (AMD EPYC).", "all-electron runs of a free atom in PySCF, from each high-spin filling of its s and d orbitals: r²SCAN, LDA, PBE0, ωB97M-V, Hartree–Fock, MP2 and CCSD(T) (1 atoms): 109 s on 16 vCPUs (AMD EPYC).", "all-electron r²SCAN single points without spin in PySCF, of the pair and its atoms (2 atoms): 238 s on 16 vCPUs (AMD EPYC)."]}